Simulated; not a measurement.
{"formula": "PrZr2F11", "space_group": "Ibam", "property": "band gap under pressure", "method": {"name": "r²SCAN, from cells of slightly less and more volume with the shape and atoms relaxed, at 0 K", "program": "our DFT code", "known_error": "In our tests of r²SCAN on nine mostly stiff crystals without moments, the gap's dE/d ln V was on average 1.0 eV from the measured one and its dE/dP 7 meV per GPa, though a soft crystal's error per GPa can be many times that; none of those tests used our PAW files with 4f in the core."}, "notes": ["With 4f held in the core, the band edges are those of the other electrons, and the real crystal may have a 4f level between them.", "The remaining notes are on the crystal's structure and ground state.", "Pr is calculated as trivalent, with its 4f electrons held in the core, so their moment and levels are left out. Its PAW file is pslibrary's, regenerated with an added f projector that was set by agreement with VASP.", "Pr's filled 4f level can really lie above the anions' bands, and narrow the gap greatly.", "The gap in r²SCAN is usually too narrow, unless a real 4f level lies inside it."], "structure": {"cell": {"a": 7.801, "b": 10.098, "c": 11.017}, "sites": [["Pr", "4a", 0, 0, 0.25], ["Zr", "8j", 0.1329, 0.3193, 0], ["F", "4d", 0.5, 0, 0], ["F", "8j", 0.13, 0.7193, 0], ["F", "16k", 0.1028, 0.1858, 0.1365], ["F", "16k", 0.2353, 0.0766, 0.3714]], "relaxed_in": "r²SCAN", "starting_structure": "a measured one from the Crystallography Open Database"}, "values": {"gap_slope_with_pressure_meV_per_GPa": 41.2, "gap_slope_with_log_volume_eV": -3.52, "least_direct_gap_slope_with_log_volume_eV": -3.89, "hydrostatic_bulk_modulus_GPa": 85.6}, "ground_state": {"method": "r²SCAN", "program": "our DFT code", "energy_above_hull_meV_per_atom": 10, "band_gap_eV": 6.74, "magnetic_order_without_4f_moments": "none"}, "notes_on_the_results": {"notes": ["With 2% less and more volume (steps of 0.02 in ln V), and the shape and atoms relaxed, the pressure changes by +1.77 and −1.65 GPa, which is a bulk modulus of 85.6 GPa. Each 1% of volume changes a by 0.20%, b by 0.17% and c by 0.63%.", "The r²SCAN gap changes by +70 meV when squeezed and by −71 meV when stretched, so dE/d ln V is −3.52 eV and dE/dP is 41.2 meV per GPa.", "The least direct gap changes by +78 meV when squeezed and by −78 meV when stretched, so its dE/d ln V is −3.89 eV and its dE/dP is 45.4 meV per GPa."]}, "run_times": {"this_property": ["Our DFT code, r²SCAN relaxation in a fixed cell, 6 runs (28 atoms, 96 k-points): from 17 s (2 steps) to 29 s (4 steps) on 16 vCPUs, summing to 2.3 min.", "Our DFT code, r²SCAN single point with band energies, 3 runs (28 atoms, 3×3×3 k-mesh, bands at 42 k-points): 11 to 13 s each on 16 vCPUs, summing to 36 s.", "Together these used 46 vCPU-minutes."]}}